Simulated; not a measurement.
{"series": "CHCHC(CHC)CHCH*, on the clean faces of conductors", "what_changes": "the face", "about": "These values are gathered from the members' own records, and the series may have further members that aren't given here. A pair of members is compared in the methods that have both. The methods disagree on it if two put it in opposite orders, each by more than any stated margin, and it's otherwise too close to tell if one is within that margin. Signs are counted likewise. A percentage is null where the mean size is within the margin. Agreement between methods doesn't show that they're right.", "quantities": [{"quantity": "the energy of 7 CH4(g) → CHCHC(CHC)CHCH* + 11.5 H2(g), in eV", "methods_and_checks": ["Plane-wave PAW DFT. rev-vdW-DF2 made the structures and vibrations, from starts that learned potentials proposed, and r²SCAN+rVV10, optB88-vdW and RPBE are single points on those structures. optB88-vdW is close kin to rev-vdW-DF2, so their agreement shows little, and RPBE has no dispersion, so it binds large fragments too weakly. A star marks what is adsorbed. Each fragment is alone in its cell on a clean face, where a film that grows is crowded and rough. Energies are electronic, with no zero-point energy unless they say so. Against 9 binding energies of H, O and small molecules on Ru, Rh and Ir, derived from measurements, the mean absolute error was 0.33 eV (29% of the mean size) in rev-vdW-DF2, 0.49 (43%) in r²SCAN+rVV10, 0.33 (29%) in optB88-vdW and 0.29 (25%) in RPBE. In rev-vdW-DF2, all of them were too strong. RPBE's error is mostly that of NH₃ and two alkanes, which it binds too weakly or not at all. In rev-vdW-DF2, 7 differences between them of over 0.2 eV (0.61 on average) were 25% off, and 100% had the right sign. So rev-vdW-DF2 missed our pass mark (0.2 eV and 25%, with differences under 50% off and 85% right in sign). Trends between faces are barely tested. No measured case had a halogen, a precursor or a large ligand, or was on Mo or a compound."], "members": [{"member": "Co(0001)", "note": "It changes the cell's moment by -4.5 μB in rev-vdW-DF2, but by -1.7 in r²SCAN+rVV10, so their magnetic states may differ.", "rev-vdW-DF2": 7.16, "r²SCAN+rVV10": 8.53, "optB88-vdW": 7.44, "RPBE": 10.22}, {"member": "Ni(111)", "rev-vdW-DF2": 7.54, "r²SCAN+rVV10": 8.35, "optB88-vdW": 7.76, "RPBE": 10.41}], "agreement": {"margin": 0.05, "all methods but RPBE": {"on_each_member's_sign": {"agree": 2, "disagree": 0}, "on_each_pair's_order": {"agree": 0, "disagree": 1}}, "all methods": {"on_each_member's_sign": {"agree": 2, "disagree": 0}, "on_each_pair's_order": {"agree": 0, "disagree": 1}}, "r²SCAN+rVV10 against rev-vdW-DF2": {"on_each_member's_sign": {"agree": 2, "disagree": 0}, "on_each_pair's_order": {"agree": 0, "disagree": 1}, "mean_difference": 1.09, "mean_absolute_difference_as_percent_of_the_mean_size": 14.8, "mean_absolute_difference_in_changes_between_members_as_percent_of_their_mean_size": 147.4}, "optB88-vdW against rev-vdW-DF2": {"on_each_member's_sign": {"agree": 2, "disagree": 0}, "on_each_pair's_order": {"agree": 1, "disagree": 0}, "mean_difference": 0.25, "mean_absolute_difference_as_percent_of_the_mean_size": 3.4, "mean_absolute_difference_in_changes_between_members_as_percent_of_their_mean_size": 15.8}, "RPBE against rev-vdW-DF2": {"on_each_member's_sign": {"agree": 2, "disagree": 0}, "on_each_pair's_order": {"agree": 1, "disagree": 0}, "mean_difference": 2.97, "mean_absolute_difference_as_percent_of_the_mean_size": 40.3, "mean_absolute_difference_in_changes_between_members_as_percent_of_their_mean_size": 50.0}}}]}